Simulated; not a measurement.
{"formula": "TbPO4", "space_group": "I4_1/amd", "property": "relaxed structure and ground state", "method": {"name": "RPBE", "program": "our DFT code", "in_general": "The crystal is relaxed with density functional theory in our DFT code, a plane-wave PAW code, using RPBE, a GGA functional, with spin. DFT starts from a learned potential's guess (PET-MAD or PET-OMat) where that lies near the starting structure, and from the starting structure too where the guess goes far. A few collinear magnetic orders are tried wherever a moment survives, and the relaxation keeps the starting symmetry unless such an order lowers it. All this is at 0 K, for perfectly ordered crystals, without zero-point energy, spin–orbit coupling, a Hubbard U or long-range dispersion forces.", "caveats": ["Holding 4f in the core can leave false steps in formation energy against La and Lu, which keep it in the valence. We haven't measured them in RPBE. A frozen 4f shell overstates the lanthanides' contraction. In our r²SCAN tests against measured cells, insulators' volumes were typically 2% too large with Pr or Nd and 1 to 2% too small with Dy to Tm, against 0.5% too large with Y, La or Lu.", "Our PAW files hold the 4f electrons of Tb in the core, as those of a trivalent ion, so its 4f moments and levels are left out unless a method treats that shell by name."]}, "notes": ["Tb is calculated as trivalent, with its 4f electrons held in the core, so their moment and levels are left out. Its PAW file is pslibrary's, regenerated by Quantum ESPRESSO 7.5's atomic code with an added f projector that was set by agreement with VASP.", "Holding 4f in the core can leave false steps in formation energy against La and Lu, which keep it in the valence. We haven't measured them in RPBE. A frozen 4f shell overstates the lanthanides' contraction. In our r²SCAN tests against measured cells, insulators' volumes were typically 2% too large with Pr or Nd and 1 to 2% too small with Dy to Tm, against 0.5% too large with Y, La or Lu."], "structure": {"origin_choice": 2, "cell": {"a": 7.097, "c": 6.113}, "sites": [["Tb", "4a", 0, 0.75, 0.125], ["P", "4b", 0, 0.25, 0.375], ["O", "16h", 0, 0.0778, 0.2152]], "relaxed_in": "RPBE", "starting_structure": "a measured one from the Crystallography Open Database", "before_relaxation": {"space_group": "I4_1/amd", "origin_choice": 2, "cell": {"a": 6.931, "c": 6.061}, "sites": [["Tb", "4a", 0, 0.75, 0.125], ["P", "4b", 0, 0.25, 0.375], ["O", "16h", 0, 0.0764, 0.2175]]}}, "values": {"volume_Å3_per_atom": 12.83, "density_g_per_cm3": 5.48, "formation_energy_eV_per_atom": -2.835, "band_gap_eV": 5.8, "least_direct_gap_eV": 5.8, "magnetic_order_without_4f_moments": "none"}, "measured": ["Measured at an unlisted temperature: a = 6.931 Å and c = 6.061 Å (Ni et al., American Mineralogist 80, 21, 1995; COD 9001655). The relaxed volume is 5.8% larger. In the measured cell, the relaxed fractional coordinates put every atom within 0.02 Å of its measured place."], "notes_on_the_results": {"notes": ["Relaxed TbPO₄: space group I4_1/amd, 12 atoms in the primitive cell, 12.83 Å³ per atom, 5.48 g/cm³", "Neighbours: Tb has 8 O (4 at 2.39 and 4 at 2.41 Å) [distorted TbO₈ triangular dodecahedron]. P has 4 O at 1.56 Å. O has 1 P at 1.56 Å and 2 Tb at 2.39 and 2.41 Å. The shortest Tb–Tb distance is 3.86 Å.", "Formation energy: −2.835 eV per atom, from hcp Tb (space group P6_3/mmc), black P (space group Cmce; measured enthalpies start from red P or else from white P, which lies higher) and O₂ molecules.", "Magnetism: no moments survive from a start with parallel spins. Tb's 4f moment is left out, since its 4f electrons are held in the core.", "Band gap (RPBE): 5.80 eV, direct, at Γ."]}, "run_times": {"this_calculation": ["Our DFT code, RPBE single point, 2 runs (12 atoms): 5 s (256 k-points) and 6 s (4×4×4 k-mesh, spin-polarised) on 4 vCPUs.", "Our DFT code, RPBE relaxation (12 atoms, 4×4×4 k-mesh, 7 steps): 21 s on 4 vCPUs (AMD EPYC).", "Our DFT code, RPBE single point with band energies, 3 runs (12 atoms, 4×4×4 k-mesh): from 5 s (bands at 9 k-points) to 11 s (bands at 60 k-points) on 4 vCPUs (AMD EPYC), summing to 21 s.", "Together these used 3.5 vCPU-minutes."]}}